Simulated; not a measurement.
{"material": "amorphous SiO₂/largely crystalline HfO₂ with an oxide layer of Tl, at 10.9×10¹⁴ cations/cm²", "family": "thinner and thicker dipole layers between amorphous silica and largely crystalline hafnia", "design": {"dopant": "Tl", "codopant": null, "share": 50, "cations": 12}, "added_cations_1e14_per_cm2": {"Tl": 10.88}, "method": "Learned potentials made this structure. NEP89 quenched the two films, and PET-MAD relaxed them, and then, with every mass set to 25 u, melted the middle of the stack at 5000 K, held it at 3200 K for 4.5 ps, cooled it to 1400 K in 9 ps and then to 100 K, and relaxed it. r²SCAN at 500 eV (PAW, Γ point, dipole correction) then relaxed it for up to 12 steps, towards 0.12 eV/Å. Atoms tagged 0 stayed where the potentials put them, and those tagged 2 moved as one body. The undoped stacks' and crystalline oxides' values were calculated beforehand in the DFT code, with the same PAW files. A threshold shift is the vacuum step of a blank, which is the same stack with a layer of HfO₂, less this stack's. The blank's layer has as many cations as this one. What HSE06 adds to the blank is taken from a blank with eight. No cell was tested for whether bonds still join the silica to the hafnia.", "check_against_measurements": "At this dose the method failed its check. With La, Al and Y, mean shifts from the blank were 0.37 V off, where predicting no shift gives 0.29, though the three came out in the measured order. From the stack with no layer, which wasn't the check's zero, they were 0.20 V off. The measured values were interpolated or scaled from other doses, and the other elements and quantities are unchecked at this one. No measured shift was compared for Tl.", "limits": "There is no silicon channel, gate metal or fixed charge, and the layer was put at the interface by hand. The potentials have no explicit long-range electrostatics. PET-MAD's energies favour large dipoles more than r²SCAN's do, so it probably exaggerates differences between layers. The slab's free faces can set its gap. The melt's height is fixed by an assumed volume for each oxide, which the added thickness mostly repeats.", "note": "This is one small glass. Its step scatters from glass to glass by 0.6 to 1.2 V, depending on the layer, so only the mean of many is a prediction. A state's shares are as the DFT code divides it among the atoms, and another division would give other shares.", "zero_of_the_shifts": "The blank only adds HfO₂ to HfO₂, which should shift nothing, yet its vacuum step lies 0.41 ± 0.05 V from that of the stack with no layer, for an unknown cause. So the zero of these shifts is unsure by about that much, and those from the blank were mostly more negative than the measured ones.", "threshold_shift_of_all_cells_V": {"mean": -1.462, "standard_error": 0.076, "cells": 119, "mean_from_the_stack_with_no_layer": -1.042}, "r2SCAN": {"vacuum_step_hafnia_less_silica_eV": 0.101, "slab_gap_eV": 2.687, "highest_filled_state_shares": {"Si": 0.0, "O": 0.66, "Hf": 0.05, "Tl": 0.29}, "lowest_empty_state_shares": {"Si": 0.01, "O": 0.26, "Hf": 0.01, "Tl": 0.71}, "threshold_shift_V": -0.84, "largest_force_left_eV_per_angstrom": 0.084, "dopants": {"Tl": {"effective_coordination_number": 3.57, "oxygen_bond_angstrom": 2.638, "share_of_its_oxygens_on_Si": 0.5, "share_of_its_oxygens_on_Hf": 0.61}}, "Si_O_Si_bridges": 43, "oxygens_on_one_Si": 11, "O_O_bonds": 0}, "structure_from_the_learned_potentials": {"cell_angstrom": [10.5, 10.5, 31.0], "elements": "Si O O Si Si Si Si O O Si Si O Si O O O O O O Si O O Si O O O O Si O Si O Si O O O O O O Si O O O Si O Si O Si Si O Si O Si Si O O Si O O O O O O O Si O Si O O O O O O O O O O Hf O O O O O O Hf Hf O Hf Hf Hf Hf O Hf O O Hf Hf Hf O O O O O O Hf Hf O O O O O O O Hf O O Hf O O O O O Hf O Hf O O O O O O O Hf O Hf O Hf Hf O O O Hf O Hf Hf O Tl Tl Tl Tl O O Tl Tl Tl Tl Tl O Tl Tl O O Tl", "tags": "111001111100101010001101100110101000101010111000011100101001101101110101111211211211111112111211211121221121112122111221211122121221121121112211111111111111111111", "positions_angstrom": [[10.434, 8.405, 18.23], [6.866, 3.161, 10.54], [2.063, 7.884, 10.095], [3.596, 3.694, 6.424], [5.059, 10.08, 8.243], [9.746, 3.358, 11.246], [8.601, 9.241, 15.115], [9.328, 9.629, 11.748], [7.757, 9.921, 16.295], [1.309, 6.401, 10.098], [6.963, 6.134, 8.011], [6.933, 4.547, 8.301], [9.941, 5.918, 12.652], [4.485, 0.013, 5.033], [2.774, 2.072, 12.906], [4.47, 0.942, 7.547], [8.909, 7.16, 12.552], [0.477, 1.61, 7.69], [4.698, 9.013, 7.096], [1.615, 8.083, 6.882], [4.49, 4.157, 10.448], [0.046, 6.18, 9.094], [4.222, 6.594, 6.376], [1.059, 0.63, 11.43], [9.199, 3.863, 9.802], [10.227, 4.294, 7.033], [6.672, 10.283, 8.41], [3.513, 8.545, 10.579], [5.058, 4.918, 18.621], [5.058, 1.201, 6.03], [9.224, 1.798, 11.458], [3.952, 9.093, 5.632], [9.9, 0.048, 9.479], [4.401, 7.62, 5.096], [2.312, 8.982, 5.673], [0.42, 6.954, 6.81], [9.228, 4.482, 12.316], [8.428, 6.353, 7.308], [3.092, 3.859, 9.429], [5.656, 6.439, 7.119], [2.564, 5.381, 10.083], [4.059, 3.789, 7.971], [8.223, 8.607, 12.34], [2.891, 2.33, 10.248], [7.727, 3.456, 9.202], [4.502, 2.638, 5.579], [7.608, 0.792, 7.511], [0.862, 3.185, 7.508], [8.03, 2.126, 8.382], [6.178, 7.082, 10.736], [3.407, 9.288, 11.976], [1.947, 2.028, 11.544], [9.959, 5.845, 7.549], [2.048, 3.235, 6.407], [6.418, 5.665, 11.479], [10.395, 0.1, 7.944], [6.92, 7.069, 9.31], [1.39, 3.783, 8.934], [3.802, 5.15, 5.775], [4.223, 9.653, 9.554], [7.685, 9.322, 13.7], [8.996, 0.065, 7.082], [0.028, 5.82, 14.165], [5.818, 4.129, 11.339], [0.916, 9.347, 7.683], [10.003, 0.407, 11.024], [6.869, 8.343, 11.503], [4.595, 7.318, 10.629], [6.688, 1.162, 6.195], [0.832, 3.257, 11.553], [2.917, 7.122, 7.291], [5.598, 3.53, 12.8], [3.943, 0.505, 22.005], [6.3, 7.345, 17.459], [1.037, 8.137, 21.697], [6.788, 0.245, 25.967], [3.702, 3.972, 19.749], [6.492, 1.699, 21.069], [8.718, 6.021, 24.327], [2.048, 5.01, 19.188], [8.512, 7.635, 15.342], [9.982, 3.981, 23.586], [8.954, 4.985, 19.099], [9.078, 3.426, 17.167], [9.842, 6.294, 15.982], [0.366, 7.851, 16.782], [9.812, 0.732, 19.908], [5.248, 7.296, 21.238], [0.261, 2.301, 22.595], [5.315, 5.821, 24.836], [7.023, 6.478, 20.042], [5.5, 2.108, 22.841], [6.507, 8.531, 22.2], [3.628, 9.413, 24.795], [6.94, 10.274, 21.133], [10.366, 5.946, 23.103], [7.654, 7.599, 23.621], [4.3, 3.067, 21.461], [0.211, 9.961, 18.538], [7.936, 0.238, 19.174], [6.7, 4.823, 25.81], [7.108, 3.227, 17.804], [0.42, 7.522, 24.091], [5.548, 9.864, 24.776], [2.143, 6.849, 20.752], [0.062, 5.538, 21.066], [7.462, 2.688, 23.877], [6.09, 6.205, 22.945], [5.928, 9.028, 19.884], [3.6, 7.723, 22.39], [2.04, 2.484, 23.712], [1.646, 3.358, 21.165], [2.792, 0.556, 23.539], [6.113, 7.892, 24.947], [8.93, 9.989, 21.342], [9.097, 6.761, 20.152], [3.849, 2.385, 18.553], [6.433, 0.277, 23.159], [4.674, 4.108, 23.813], [9.04, 7.344, 22.084], [3.561, 6.553, 25.339], [3.023, 4.085, 22.771], [0.532, 7.35, 19.312], [0.349, 4.011, 19.695], [8.596, 9.279, 24.238], [9.94, 0.813, 23.682], [10.266, 2.369, 18.516], [8.952, 2.408, 25.916], [0.167, 4.736, 17.032], [1.888, 5.647, 23.304], [4.508, 1.299, 24.363], [6.901, 9.285, 18.07], [5.007, 2.386, 15.719], [8.23, 0.937, 24.797], [8.819, 8.067, 18.529], [10.307, 9.327, 22.866], [8.354, 4.064, 25.012], [9.628, 2.618, 20.918], [0.741, 0.575, 21.472], [3.701, 5.48, 21.249], [2.511, 7.68, 24.094], [1.506, 9.611, 23.843], [5.482, 2.001, 17.545], [6.872, 5.571, 18.194], [3.64, 7.612, 19.742], [3.153, 10.417, 19.792], [3.114, 4.977, 12.586], [3.896, 0.582, 14.559], [1.648, 3.595, 15.328], [9.995, 9.92, 14.771], [9.533, 2.48, 15.575], [3.494, 6.936, 17.474], [5.79, 7.808, 14.952], [7.502, 3.926, 21.317], [5.057, 0.94, 11.536], [7.81, 1.742, 14.021], [0.663, 6.255, 11.627], [0.794, 0.648, 16.186], [5.575, 4.5, 14.908], [8.157, 5.254, 16.526], [5.462, 0.052, 17.557], [1.504, 8.705, 13.32]]}, "structure_after_r2SCAN": {"cell_angstrom": [10.5, 10.5, 31.0], "elements": "Si O O Si Si Si Si O O Si Si O Si O O O O O O Si O O Si O O O O Si O Si O Si O O O O O O Si O O O Si O Si O Si Si O Si O Si Si O O Si O O O O O O O Si O Si O O O O O O O O O O Hf O O O O O O Hf Hf O Hf Hf Hf Hf O Hf O O Hf Hf Hf O O O O O O Hf Hf O O O O O O O Hf O O Hf O O O O O Hf O Hf O O O O O O O Hf O Hf O Hf Hf O O O Hf O Hf Hf O Tl Tl Tl Tl O O Tl Tl Tl Tl Tl O Tl Tl O O Tl", "tags": "111001111100101010001101100110101000101010111000011100101001101101110101111211211211111112111211211121221121112122111221211122121221121121112211111111111111111111", "positions_angstrom": [[10.338, 8.49, 18.446], [6.843, 3.166, 10.546], [2.051, 7.886, 10.053], [3.596, 3.694, 6.424], [5.059, 10.08, 8.243], [9.716, 3.42, 11.262], [8.454, 9.261, 15.188], [9.215, 9.727, 11.784], [7.576, 9.855, 16.398], [1.294, 6.41, 10.117], [6.963, 6.134, 8.011], [6.933, 4.547, 8.301], [9.924, 6.003, 12.689], [4.485, 0.013, 5.033], [2.762, 2.109, 12.91], [4.47, 0.942, 7.547], [8.889, 7.241, 12.572], [0.477, 1.61, 7.69], [4.698, 9.013, 7.096], [1.615, 8.083, 6.882], [4.466, 4.142, 10.469], [0.042, 6.182, 9.098], [4.222, 6.594, 6.376], [0.992, 0.675, 11.498], [9.17, 3.904, 9.808], [10.227, 4.294, 7.033], [6.672, 10.283, 8.41], [3.489, 8.545, 10.556], [5.012, 5.032, 18.916], [5.058, 1.201, 6.03], [9.18, 1.864, 11.455], [3.952, 9.093, 5.632], [9.918, 0.068, 9.493], [4.401, 7.62, 5.096], [2.312, 8.982, 5.673], [0.42, 6.954, 6.81], [9.22, 4.558, 12.331], [8.428, 6.353, 7.308], [3.081, 3.861, 9.444], [5.656, 6.439, 7.119], [2.534, 5.372, 10.117], [4.059, 3.789, 7.971], [8.148, 8.665, 12.385], [2.849, 2.332, 10.26], [7.71, 3.454, 9.213], [4.502, 2.638, 5.579], [7.608, 0.792, 7.511], [0.862, 3.185, 7.508], [8.03, 2.126, 8.382], [6.157, 7.092, 10.739], [3.351, 9.292, 11.95], [1.907, 2.062, 11.566], [9.959, 5.845, 7.549], [2.048, 3.235, 6.407], [6.389, 5.672, 11.478], [10.395, 0.1, 7.944], [6.908, 7.064, 9.314], [1.39, 3.783, 8.934], [3.802, 5.15, 5.775], [4.216, 9.66, 9.548], [7.571, 9.35, 13.747], [8.996, 0.065, 7.082], [-0.037, 5.92, 14.222], [5.8, 4.13, 11.353], [0.916, 9.347, 7.683], [9.944, 0.461, 11.039], [6.826, 8.361, 11.51], [4.574, 7.325, 10.614], [6.688, 1.162, 6.195], [0.801, 3.299, 11.568], [2.917, 7.122, 7.291], [5.579, 3.561, 12.83], [3.867, 0.539, 22.276], [6.212, 7.449, 17.696], [0.944, 8.213, 21.942], [6.714, 0.298, 26.235], [3.657, 4.053, 20.026], [6.449, 1.769, 21.351], [8.644, 6.074, 24.595], [1.98, 5.036, 19.436], [8.4, 7.649, 15.361], [9.908, 4.034, 23.854], [8.985, 5.095, 19.336], [9.048, 3.57, 17.417], [9.776, 6.398, 16.076], [0.197, 7.959, 16.964], [9.759, 0.805, 20.168], [5.18, 7.351, 21.507], [0.187, 2.355, 22.884], [5.242, 5.875, 25.105], [6.996, 6.566, 20.297], [5.429, 2.172, 23.118], [6.43, 8.591, 22.453], [3.554, 9.466, 25.063], [6.876, 10.335, 21.396], [10.289, 5.999, 23.38], [7.58, 7.653, 23.889], [4.217, 3.121, 21.734], [0.127, 10.05, 18.749], [7.89, 0.306, 19.416], [6.626, 4.876, 26.079], [7.073, 3.401, 18.076], [0.346, 7.575, 24.359], [5.474, 9.917, 25.045], [2.068, 6.928, 21.023], [0.039, 5.649, 21.332], [7.388, 2.741, 24.145], [6.01, 6.263, 23.199], [5.86, 9.125, 20.105], [3.517, 7.779, 22.648], [1.966, 2.538, 23.98], [1.569, 3.427, 21.483], [2.718, 0.609, 23.808], [6.04, 7.945, 25.215], [8.869, 10.058, 21.597], [9.077, 6.859, 20.408], [3.831, 2.487, 18.816], [6.359, 0.33, 23.428], [4.6, 4.161, 24.082], [8.965, 7.394, 22.356], [3.488, 6.606, 25.607], [2.946, 4.145, 23.052], [0.485, 7.454, 19.52], [0.293, 4.061, 20.029], [8.523, 9.332, 24.506], [9.867, 0.866, 23.95], [10.207, 2.499, 18.778], [8.879, 2.462, 26.184], [0.14, 4.823, 17.028], [1.815, 5.7, 23.572], [4.434, 1.352, 24.631], [6.828, 9.412, 18.305], [4.939, 2.62, 15.936], [8.156, 0.99, 25.066], [8.734, 8.168, 18.792], [10.229, 9.379, 23.152], [8.28, 4.117, 25.28], [9.542, 2.685, 21.205], [0.676, 0.663, 21.712], [3.62, 5.542, 21.524], [2.438, 7.733, 24.363], [1.433, 9.664, 24.111], [5.445, 2.199, 17.766], [6.831, 5.7, 18.453], [3.573, 7.67, 20.0], [3.12, 10.513, 20.028], [3.119, 4.941, 12.644], [3.912, 0.804, 14.806], [1.477, 3.666, 15.374], [9.809, 10.038, 14.893], [9.371, 2.496, 15.867], [3.403, 6.92, 17.764], [5.67, 7.898, 15.232], [7.442, 3.982, 21.569], [4.97, 0.896, 11.657], [7.832, 1.751, 14.177], [0.645, 6.319, 11.651], [0.67, 0.689, 16.359], [5.69, 4.607, 14.915], [8.133, 5.409, 16.784], [5.462, 0.259, 17.764], [1.482, 8.899, 13.368]]}, "run_times": ["melt and quench of 2 cells with the learned potential PET-MAD, 64 runs (162 atoms): 2,665 to 5,609 s each on 4 vCPUs (AMD EPYC, Intel Xeon).", "r²SCAN relaxation, 119 runs (162 atoms): 107 to 829 s each on 16 vCPUs (AMD EPYC, Intel Xeon).", "HSE06 single point, 4 runs (162 atoms): 426 to 900 s each on 16 vCPUs (AMD EPYC, Intel Xeon)."]}